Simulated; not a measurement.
{"formula": "NaBeSb", "space_group": "P6_3/mmc", "property": "core-level binding energy in X-ray photoemission", "of": {"line": "Na 1s"}, "method": {"name": "HSE06 without the valence electrons' spin–orbit coupling, with a core electron taken out of one atom in a supercell of 54 atoms, and the valence electrons relaxed (ΔSCF)", "program": "our DFT code", "known_error": "In our tests without moments, this calculation in HSE06 missed 25 measured lines of B to Ti by 0.45 eV on average, mostly on the low side."}, "notes": ["The hole leaves the supercell charged. Our DFT code adds 0.23 eV for its periodic images, with the electrons' permittivity of 6.7 to 9.4 that it gives in r²SCAN.", "Counted from the valence band's top, an energy tells as much of that top as of the atom's charge, and a spectrum that is counted from the Fermi level would lie higher.", "If the valence band's top is mainly of the p states of Sb, spin–orbit coupling would raise it, and the energy with it, by tenths of an eV.", "The energies are the calculation's own, with no measured line to set their scale. In the supercell, our DFT code's search for a lower state of the electrons was off. Satellites, vibrations and surfaces are left out.", "The remaining notes are on the crystal's structure and ground state.", "The gap in r²SCAN is typically 20 to 30% too narrow, by our tests.", "With spin–orbit coupling a gap in r²SCAN is usually too narrow, so it needn't be nearer the real one than the gap without."], "caution": "The crystal's structure or ground state is in some doubt; see the notes after the results.", "structure": {"cell": {"a": 4.153, "c": 9.283}, "sites": [["Na", "2a", 0, 0, 0], ["Be", "2c", "1/3", "2/3", 0.25], ["Sb", "2d", "1/3", "2/3", 0.75]], "relaxed_in": "r²SCAN", "starting_structure": "a measured one from the Crystallography Open Database"}, "values": {"binding_energy_from_the_valence_band_top_eV": 1070.05, "counted_from": "the valence band's top"}, "ground_state": {"method": "r²SCAN", "program": "our DFT code", "energy_above_hull_meV_per_atom": 3, "magnetic_order": "none"}, "notes_on_the_results": {"notes": ["The same calculation in plain r²SCAN gives 1071.72 eV. Part of that difference is the core's own, and alike in all of the element's crystals.", "The remaining notes are on the crystal's structure and ground state.", "Only estimates put some other structures of this formula higher, so one may still be lower. They rest partly on a stored DFT result in VASP's r²SCAN+D3, shifted by a fit to the scale of our DFT code's r²SCAN, and partly on a structure that a learned potential relaxed, and DFT didn't."]}, "run_times": {"this_property": ["Our DFT code, HSE06 single point (6 atoms, 108 k-points): 8 s on 16 vCPUs (AMD EPYC).", "Our DFT code, r²SCAN DFPT permittivity and Born charges with their ground state (6 atoms, 196 k-points, 605-point k-mesh for the density and further k-points of its own for the field's response): 60 s on 4 vCPUs (AMD EPYC).", "pydefect, image-charge correction: 2 s on 4 vCPUs (AMD EPYC).", "Our DFT code, HSE06 ΔSCF core-level binding energy from a ground state and a spin-polarised core-hole run (54 atoms, 12 k-points): 14 min on 32 vCPUs (Intel Xeon).", "Our DFT code, r²SCAN single point (6 atoms, 108 k-points): 6 s on 4 vCPUs (AMD EPYC).", "Our DFT code, r²SCAN ΔSCF core-level binding energy from a ground state and a spin-polarised core-hole run (54 atoms, 12 k-points): 34 s on 16 vCPUs (AMD EPYC).", "Together these used 7.6 vCPU-hours."]}}